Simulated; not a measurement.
{"formula": "CaYPuO6", "space_group": "P-31c", "property": "relaxed structure and formation energy", "method": {"name": "r²SCAN", "program": "dft", "known_error": "On compounds of Pa to Cm in our tests, with or without rVV10, it missed over 50 measured formation enthalpies by 0.07 to 0.08 eV per atom and 147 volumes by 2.2% on average."}, "notes": ["A learned potential took the relaxation's first steps, and DFT finished it. No distortion of lower symmetry was looked for, except any that an order of spins or orbitals brings, so the crystal may be unstable against one.", "The values with spin–orbit coupling rest on a further run, with no atom moved and the spins started along c. All the others leave it out. With Pa to Cm we haven't tested the coupling's effect on the formation energy against measurement, and it can differ much between functionals and between programs.", "The hull is built from a list of measured and predicted phases of these elements, in the same method. Most of those were relaxed by a learned potential and then loosely by DFT, which in a few left the potential's cell as it was.", "In our tests the cohesive energies of 22 transition metals missed by 0.4 eV per atom on average, and a compound carries its elements' errors in proportion.", "In our tests the cohesive energies of Th to Cm missed by up to 1 eV per atom.", "The density takes Pu's mass number as 244.", "Our list of phases has no other structure of this formula, so none was compared.", "A partly filled 5f shell has several states in r²SCAN, and a calculation can end in one that is up to 0.1 eV per atom above the lowest, with another gap and another ranking of the magnetic orders.", "The moments on plutonium are the spins alone, without the orbital moment, which opposes the spin and is usually as large or larger. The real moments on plutonium, and their order, may be quite different, or they may vanish.", "Plutonium has no stable isotope, so this crystal is radioactive.", "With spin–orbit coupling a gap in r²SCAN is usually too narrow, so it needn't be nearer the real one than the gap without.", "r²SCAN can choose the wrong magnetic order, or give one to a crystal that really has none."], "caution": "Some of these results are doubtful; see the notes after them.", "structure": {"cell": {"a": 5.723, "c": 9.381}, "sites": [["Ca", "2b", 0, 0, 0], ["Y", "2c", "1/3", "2/3", 0.25], ["Pu", "2d", "2/3", "1/3", 0.25], ["O", "12i", 0.0341, 0.3749, 0.6363]], "relaxed_in": "r²SCAN", "before_relaxation": {"source": "a calculated one from the Alexandria database", "space_group": "P-31c", "cell": {"a": 5.762, "c": 9.576}, "sites": [["Ca", "2b", 0, 0, 0], ["Y", "2c", "1/3", "2/3", 0.25], ["Pu", "2d", "2/3", "1/3", 0.25], ["O", "12i", 0.0339, 0.3746, 0.6372]]}}, "values": {"formation_energy_eV_per_atom": -3.011, "energy_above_hull_meV_per_atom": 83, "cohesive_energy_eV_per_atom": 5.95, "band_gap_eV": 2.06, "gap_is_direct": true, "least_direct_gap_eV": 2.06, "density_g_per_cm3": 5.85, "volume_Å3_per_atom": 14.78, "magnetic_order": "ferromagnetic", "kind_of_order_is_decided_in_this_method": false, "net_moment_μB_per_formula_unit": 1.0, "formation_energy_with_spin_orbit_eV_per_atom": -3.085, "band_gap_with_spin_orbit_eV": 1.61, "dimensions_of_bonding": 3, "is_polar": false, "nearest_neighbours_Å": {"Pu–O": 2.0, "Y–O": 2.26, "Ca–O": 2.42}, "neighbours": {"Ca": "6 O at 2.42 Å [CaO₆ octahedron, angles 85 to 95°]", "Y": "6 O at 2.26 Å [YO₆ octahedron, angles 73 to 100°]", "Pu": "6 O at 2.00 Å [PuO₆ octahedron, angles 84 to 94°]", "O": "1 Pu at 2.00 Å, 1 Y at 2.26 Å and 1 Ca at 2.42 Å"}, "shortest_distances_of_other_pairs_Å": {"Y–Pu": 3.3}, "lowest_mixture_of_other_formulas": [{"formula": "YPuO4", "space_group": "R-3m", "share_of_atoms": 0.4, "formation_energy_eV_per_atom": -3.519, "structure_is_from": "OQMD"}, {"formula": "Ca3PuO6", "space_group": "R-3", "share_of_atoms": 0.37, "formation_energy_eV_per_atom": -3.146, "structure_is_by_analogy": true}, {"formula": "Y6PuO12", "space_group": "R-3", "share_of_atoms": 0.141, "formation_energy_eV_per_atom": -3.687, "structure_is_by_analogy": true}, {"formula": "O2", "space_group": "C2/m", "share_of_atoms": 0.089, "formation_energy_eV_per_atom": -0.028, "structure_is_from": "the Materials Project"}], "energy_above_that_mixture_meV_per_atom": 83}, "notes_on_the_results": {"notes": ["The lowest orders that were compared lie within 1 meV per magnetic atom of each other, so in this method the crystal would order only below about 10 K, if at all, unless other pairs of spins couple more strongly.", "Through its 6 O, Ca shares corners with 6 Y and 6 Pu. Through its 6 O, Y shares edges with 3 Pu, and corners with 6 Ca. Through its 6 O, Pu shares edges with 3 Y, and corners with 6 Ca.", "The formation energy is relative to fcc Ca, hcp Y (ferromagnetic in r²SCAN, unlike the real metal; the moments lower that metal by about 40 meV per Y atom), distorted δ-Pu (not its usual form, antiferromagnetic in r²SCAN, unlike the real metal) and O₂ molecules.", "The magnetic order is undecided, since the lowest states are too close to rank with confidence.", "The gap depends on the order: in r²SCAN and on the same k-points, another state, with opposed spins and no net moment, has a gap that is 0.09 eV wider.", "The band gap is direct, at Γ. Both edges of the gap belong to the majority spin. r²SCAN puts the filled 5f levels of plutonium too high and the empty ones too low, so the real gap may be much wider than r²SCAN's, as it was by 1.5 to 2 eV in our tests of three dioxides."]}, "run_times": {"relaxation_and_ground_state": ["The learned potential PET-OMat, first guess at the structure, which DFT may not use (18 atoms): 6 s on 4 vCPUs (AMD EPYC).", "r²SCAN single point, 8 runs: from 16 s (18 atoms, 24 k-points, light settings) to 92 s (36 atoms, 12 k-points, spin-polarised, light settings) on 4 vCPUs, summing to 6.1 min.", "r²SCAN single point, 9 runs (spin-polarised): from 19 s (18 atoms, 24 k-points, light settings) to 49 s (36 atoms, 12 k-points, light settings) on 16 vCPUs, summing to 5.0 min.", "r²SCAN relaxation (18 atoms, 48 k-points, spin-polarised, 5 steps): 46 s on 16 vCPUs (Intel Xeon).", "r²SCAN single point with band energies, 2 runs (18 atoms, 196 k-points, spin-polarised): 33 s (bands at 21 k-points) and 34 s (bands at 51 k-points) on 16 vCPUs (Intel Xeon).", "r²SCAN single point with band energies (18 atoms, 24 k-points, bands at 13 k-points, spin-polarised): 68 s on 4 vCPUs (Intel Xeon).", "r²SCAN+SOC single point with band energies, 2 runs (18 atoms, 24 k-points): 84 s (bands at 13 k-points) and 7.6 min (with a search for the band edges over many further k-points) on 16 vCPUs (Intel Xeon).", "Together these used 4.7 vCPU-hours."]}}